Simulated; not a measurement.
{"formula": "CsPaCl5", "space_group": "C2/c", "property": "refractive index and optical absorption", "method": {"name": "r²SCAN+rVV10 by independent particles, moved to HSE06's gap, without excitons, local fields, phonons or spin–orbit coupling", "program": "dft", "known_error": "We have no test on magnets, and in our tests on 54 other crystals with direct gaps over 1.2 eV, it missed the refractive index measured below the gap by 3% on average."}, "notes": ["Spin–orbit coupling, which is left out, splits a partly filled f shell, and may change the gap and this spectrum markedly.", "The onsets share the error of HSE06's gap. We have no test on such magnets, and in our tests on four magnetic dioxides of actinides HSE06 missed the measured gap by 0.3 eV on average.", "Coordinates of k are in the reciprocal axes of the conventional cell.", "The remaining notes are on the crystal's structure and ground state.", "Few compounds of Pa have been made, so a missing competing phase is likelier than usual.", "A partly filled 5f shell has several states in r²SCAN, and a calculation can end in one that is up to 0.1 eV per atom above the lowest, with another gap and another ranking of the magnetic orders.", "r²SCAN puts the filled 5f levels of protactinium too high and the empty ones too low, so the real gap may be much wider than r²SCAN's, as it was by 1.5 to 2 eV in our tests of three dioxides.", "With spin–orbit coupling a gap in r²SCAN+rVV10 is usually too narrow, so it needn't be nearer the real one than the gap without.", "r²SCAN+rVV10 can choose the wrong magnetic order, or give one to a crystal that really has none."], "caution": "Some of these results are doubtful; see the notes after them.", "values": {"refractive_index_at_long_wavelengths": 1.7, "electronic_permittivity": 2.88, "refractive_index_at_589_nm": 1.72, "refractive_index_at_589_nm_by_polarisation": {"at 11° from c": 1.68, "at 37° from a": 1.73, "along b": 1.75}, "birefringence_at_long_wavelengths": 0.059, "birefringence_at_589_nm": 0.063, "abbe_number": 45, "onset_of_direct_absorption_at_1_per_μm_eV": 4.53, "onset_above_band_gap_eV": 1.23, "onset_of_direct_absorption_at_10_per_μm_eV": 6.51, "direct_absorption_at_589_nm_per_μm": 0, "efficiency_of_an_ideal_solar_cell_0.5_μm_thick_by_direct_absorption_percent": 0.3}, "structure": {"cell": {"a": 12.01, "b": 7.523, "c": 11.185, "beta": 115.84}, "sites": [["Cs", "4e", 0, 0.503, 0.25], ["Pa", "4a", 0, 0, 0], ["Cl", "4e", 0, 0.0191, 0.25], ["Cl", "8f", 0.1376, 0.2839, 0.0576], ["Cl", "8f", 0.1865, 0.213, 0.6059]], "relaxed_in": "r²SCAN+rVV10", "starting_structure": "a calculated one from the Alexandria database"}, "ground_state": {"method": "r²SCAN+rVV10", "program": "dft", "energy_above_hull_meV_per_atom": 69, "magnetic_order": "antiferromagnetic", "kind_of_order_is_decided_in_this_method": false}, "notes_on_the_results": {"notes": ["Every transition is moved up by 2.16 eV, which makes the least direct gap 3.30 eV, as in HSE06. That is also its band gap, to within 0.02 eV.", "The transition across r²SCAN+rVV10's least direct gap, at the zone-boundary point k = (1, 0, −0.5), is forbidden or nearly so: its Kane energy 2|p|²/m is under 0.01 eV. No transition at that point up to 3.0 eV higher has a mean Kane energy of 1 eV.", "Direct absorption that is under 1 per μm, but can still matter in a thick piece, begins at the least direct gap of 3.30 eV.", "Some polarisation reaches 1 per μm at 4.48 eV, and at 5.11 eV all of them do, a spread of 0.62 eV. The first polarisation lies along b and the last at 14° from c, 90° apart.", "Up to 10 eV, the mean ε₂, smoothed by 0.1 eV, has peaks of 0.17 at 5.3 eV, 1.8 at 7.2 eV and 4.1 at 8.9 eV.", "The shift exceeds the gap that it corrects, so the strength of the absorption near the edge is uncertain. Where that absorption is strong, the index is uncertain too, even at long wavelengths. In a magnet one shift for all transitions is crude, and those within an ion's own shell, which colour many such crystals, are missing. With Pa, spin–orbit coupling could lower the edge by anything from almost nothing to about 1.2 eV, and no value from this spectrum is corrected for that. If p, d or f levels of Pa form a band edge, spin–orbit coupling mixes them, which can brighten a weak or forbidden transition, though not one that parity forbids, and can shrink the spread between polarisations. r²SCAN+rVV10 misplaces the f levels of Pa, so the transitions from or to them are unreliable.", "The remaining notes are on the crystal's structure and ground state.", "The crystal's relaxation moved far from the starting structure.", "The ground state's moments on protactinium are the spins alone, without the orbital moments that spin–orbit coupling brings. The real moments on protactinium, and their order, may be quite different, or they may vanish.", "The magnetic order is undecided, since the lowest states are too close to rank with confidence.", "The gap depends on the order: in r²SCAN+rVV10 and on the same k-points, another state, with a net moment of 1.0 μB per formula unit, has a gap that is 0.14 eV narrower."]}, "run_times": {"this_property": ["HSE06 single point with band energies, 2 runs (14 atoms, 18 k-points, spin-polarised): 6.7 min (bands at 7 k-points) and 15 min (bands at 5 k-points) on 16 vCPUs (Intel Xeon).", "PBEsol+U single point, 2 runs (14 atoms, 9 k-points, spin-polarised): 24 to 39 s each on 4 vCPUs (Intel Xeon).", "PBEsol+U search for the lowest filling of the orbitals (14 atoms, 9 k-points, spin-polarised, light settings): 72 s on 4 vCPUs (Intel Xeon).", "r²SCAN+rVV10 single point with independent-particle optics, 2 runs (14 atoms, 84 k-points, spin-polarised): 2.0 min (1 k-point for the optics, 48 empty bands) and 16 min (103 empty bands, k·p interpolation between the k-points) on 16 vCPUs (Intel Xeon).", "Together these used 11 vCPU-hours."]}}